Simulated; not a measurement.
{"formula": "Cs2NaFeF6", "space_group": "Fm-3m", "property": "electric field gradients and quadrupole couplings", "method": {"name": "r²SCAN+U (U = 2.5 eV on Fe)", "program": "dft", "known_error": "In our tests on 74 crystals, none a known magnet or with a U, 83 quadrupole couplings lay typically 10% from the measured ones, but small ones can be far off, and in four salts with nearly degenerate d orbitals Fe's Mössbauer splittings were mostly 1.6 to 3 times too large."}, "notes": ["The gradients are for atoms at rest. Vzz is the tensor's principal value of largest size.", "The gradients are those of the magnetic state, whose order, uneven filling of the orbitals or slight distortion can give a site a gradient or an asymmetry that the structure's symmetry forbids. Where it makes a site's atoms differ, the largest is given.", "The remaining notes are on the crystal's structure and ground state.", "The measured crystal that matches it was made under high pressure, and may be only metastable at normal pressure.", "In our tests on five chlorides and bromides, the gap in r²SCAN with a U was up to 1.5 eV too narrow. We have tested no fluoride, whose gap may be several eV too narrow.", "r²SCAN+U can choose the wrong magnetic order, or give one to a crystal that really has none."], "values": {"sites": {"Cs": {"Vzz_1e21_V_per_m2": 0.0}, "Na": {"Vzz_1e21_V_per_m2": 0.0}, "Fe": {"Vzz_1e21_V_per_m2": 0.0}, "F": {"Vzz_1e21_V_per_m2": 7.04, "asymmetry": 0.0, "Vzz_axis": "along ⟨100⟩ (towards a neighbouring Fe)"}}}, "structure": {"cell": {"a": 8.721}, "sites": [["Cs", "8c", 0.25, 0.25, 0.25], ["Na", "4a", 0, 0, 0], ["Fe", "4b", 0.5, 0.5, 0.5], ["F", "24e", 0.275, 0, 0]], "relaxed_in": "r²SCAN+U (U = 2.5 eV on Fe)", "starting_structure": "a measured one from the Crystallography Open Database"}, "ground_state": {"method": "r²SCAN+U", "program": "dft", "energy_above_hull_meV_per_atom": 0, "magnetic_order": "antiferromagnetic"}, "notes_on_the_results": {"notes": ["Among the atoms of F, Vzz lies along 3 different directions.", "By Löwdin's projections, F's p orbital along the axis of Vzz holds 1.85 electrons, and the two across it 1.91 each on average. These counts move charge from anions to cations, so they compare only between sites with like neighbours, and to about 0.03 electron. In our tests an imbalance of under 0.2 electron followed the gradient poorly."]}, "run_times": {"this_property": ["r²SCAN+U single point with electric field gradients (20 atoms, 108 k-points, spin-polarised): 16 s on 16 vCPUs (AMD EPYC).", "r²SCAN+U single point (20 atoms, 108 k-points, spin-polarised): 15 s on 16 vCPUs (AMD EPYC).", "Together these used 8.3 vCPU-minutes."]}}